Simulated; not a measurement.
{"formula": "YB6", "space_group": "Pm-3m", "property": "core-level shift in X-ray photoemission", "of": {"line": "Y 3d", "reference": "yttrium, in space group 194"}, "method": {"name": "r²SCAN without spin–orbit coupling, with a core electron lifted to the Fermi level on one atom in a supercell of 56 atoms, and the valence electrons relaxed (ΔSCF). Our own script subtracts the reference crystal's result", "program": "VASP 6.6.1", "known_error": "In our tests on 43 lines of metals it missed the measured shifts by 0.3 eV on average, and Pd's and Pt's in intermetallics were about 0.6 too high."}, "notes": ["A positive shift is a higher binding energy than the reference's. The initial-state part is from the level's depth in the ground state, and the screening part is positive where the hole is screened less well than in the reference. Satellites, vibrations and surfaces are left out.", "The level's depth is from the crystal's own cell, and the screening part from two runs of the supercell with the same settings, with the hole and without. There the hole's atom is a species of its own, and the others may have softer PAW files.", "The reference was calculated at its measured structure."], "values": {"binding_energy_from_the_fermi_level_eV": 157.71, "binding_energy_shift_eV": 1.91, "initial_state_part_eV": 2.06, "screening_part_eV": -0.15, "counted_from": "the Fermi level", "reference_counted_from": "the Fermi level"}, "structure": {"cell": {"a": 4.089}, "sites": [["Y", "1a", 0, 0, 0], ["B", "6f", 0.1989, 0.5, 0.5]], "relaxed_in": "r²SCAN", "starting_structure": "a calculated one from the Materials Project"}, "ground_state": {"method": "r²SCAN", "program": "our DFT code", "energy_above_hull_meV_per_atom": 13, "magnetic_order": "none"}, "run_times": {"this_property": ["VASP, r²SCAN ground state with its core levels, 2 runs: 19 s (7 atoms, 1,372 k-points) and 54 s (2 atoms, 3,888 k-points) on 16 vCPUs.", "VASP, r²SCAN ΔSCF core-level binding energy from a ground state and a core-hole run, 2 runs: 5.5 min (56 atoms, 54 k-points) and 9.4 min (36 atoms, 3×3×3 k-mesh) on 16 vCPUs (AMD EPYC).", "Together these used 4.3 vCPU-hours.", "Its runs, timed or not, include those on its reference."]}}